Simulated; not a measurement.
{"formula": "NaAcPo2", "space_group": "R-3m", "property": "lattice thermal conductivity", "of": {"temperature_K": 600}, "method": {"name": "the phonons' Boltzmann equation with three-phonon, four-phonon and isotope scattering, and wave-like tunnelling between branches, on forces from r²SCAN+rVV10", "program": "The DFT code, phono3py 4.13 and FourPhonon 1.3, with our own scripts for the force constants", "known_error": "In our tests near 300 K, some in PBEsol, crystals that were too anharmonic for this method or had imaginary modes came out at 0.3 to 4 times the measured value."}, "notes": ["The crystal is taken as perfectly ordered, and any mixing of its elements on one kind of site, as in a solid solution, would usually lower the conductivity, and greatly if their masses differ widely.", "Ac and Po are each taken as one isotope, and the defects that radioactive decay leaves in a real crystal, which lower its conductivity, are left out.", "Wavevectors q are in the reciprocal axes of the conventional cell.", "The vibrations are calculated without spin–orbit coupling, which can shift them with such heavy atoms.", "The remaining notes are on the crystal's structure and ground state.", "Nearly all the compounds of Po from which the hull is built are copies of like elements' compounds, so a missing competing phase is likelier than usual.", "Without spin–orbit coupling, the gap in r²SCAN+rVV10 of a compound of Pb, Bi or Po can be far wider than the real one, as it is in PbTe and Bi₂Te₃.", "With spin–orbit coupling a gap in r²SCAN+rVV10 is usually too narrow, so it needn't be nearer the real one than the gap without."], "caution": "Some of these results are doubtful; see the notes after them.", "values": {"conductivity_W_per_m_K": null}, "structure": {"cell": {"a": 4.834, "c": 22.855}, "sites": [["Na", "3a", 0, 0, 0], ["Ac", "3b", 0, 0, 0.5], ["Po", "6c", 0, 0, 0.2521]], "relaxed_in": "r²SCAN+rVV10", "starting_structure": "a guess, made by putting other elements into a structure that learned potentials had estimated from like compounds, and scaling its cell"}, "ground_state": {"method": "r²SCAN+rVV10", "program": "dft", "energy_above_hull_meV_per_atom": 0, "magnetic_order": "none"}, "notes_on_the_results": {"notes": ["The conductivity isn't settled, since in displacements as large as thermal motion's at 600 K the cubic forces are 33.6% of the harmonic ones, and we trust force constants of the lattice at rest only up to 30%. The fitted force constants give no imaginary phonon.", "Its phonons' widths are on average 11.9% of their frequencies, where we trust this perturbation theory only up to 8%. Without four-phonon scattering, whose calculated rates are unsure once they are so high, the mean width would be 3.9%. The solution itself came to 0.62 W/(m K), as a mean over directions. That and the figures below may be far off, and count as no values. In our tests, crystals that were too anharmonic mostly came out at 0.4 to 0.9 times their measured conductivities, but CuI at 4 times. The force constants were fitted to the forces in 108 randomly displaced supercells, with Born charges found by perturbation theory with r²SCAN.", "By direction, the solution came to 0.73 W/(m K) in the plane of a and b, and 0.39 along c.", "The heat capacity is 1.07 MJ/(m³ K). In displacements as large as classical thermal motion's, the cubic forces are 34% of the harmonic ones. The strongest bonds set that figure, which says little of a loosely held atom. Over all the modes, most of which carry little heat, the phonons' widths are on average 11.9% of their frequencies, and would be 3.9% without four-phonon scattering. Four-phonon collisions make 25% of the scattering of those that carry the heat.", "Half of the heat is carried by phonons below 32 cm⁻¹, and nine tenths below 68, in a spectrum that reaches 154. Half is carried by free paths of over 7.9 nm, in modes that hold 4.1% of the heat capacity. Half is carried by phonons that are faster than 1.1 km/s, and half by those that live longer than 6.9 ps. These medians follow whichever modes still carry the heat, so more scattering can raise them.", "By frequency, in steps of 10 cm⁻¹ from zero, the shares of the heat are 7, 17, 22, 23, 17, 1, 5, 4 and 3%, with 3% above 90. By branch, counted from the lowest at each wavevector, the first 6 carry 24, 32, 30, 3, 3 and 3%, and the other 6 together 6%.", "These are the 8 modes with the largest shares of the heat on this mesh of 3,249 wavevectors, each with its number of equivalent wavevectors, its frequency, speed and lifetime, and their joint share: branch 1 at q = (1/19, 0, 1/3), ×6, 8 cm⁻¹, 1.3 km/s, 88 ps, 2.2%; branch 3 at q = (0, 0, 1/3), ×2, 10 cm⁻¹, 2.1 km/s, 75 ps, 2.2%; branch 3 at q = (1/19, 0, 0), ×6, 11 cm⁻¹, 2.7 km/s, 16 ps, 1.7%; branch 2 at q = (2/19, 0, 1/3), ×6, 13 cm⁻¹, 1.3 km/s, 90 ps, 1.6%; branch 1 at q = (0, 1/19, 1/3), ×6, 8 cm⁻¹, 1.3 km/s, 59 ps, 1.5%; branch 1 at q = (1/19, 1/19, 2/3), ×12, 15 cm⁻¹, 1.1 km/s, 58 ps, 1.5%; branch 2 at q = (1/19, 0, 0), ×6, 7 cm⁻¹, 1.6 km/s, 30 ps, 1.1%; branch 3 at q = (2/19, 1/19, 0), ×12, 29 cm⁻¹, 2.4 km/s, 8.2 ps, 0.9%. The modes nearest Γ also stand for the longer waves that the mesh misses, so their shares, and those of the lowest frequencies, depend on the mesh. The four-phonon rates are sampled at random, so the lifetime and share of a mode that is scattered mostly that way can be far off.", "It would be 34% higher without four-phonon scattering, the same with one isotope of each element, and the same by relaxation times, which treat every collision as resisting the flow. Tunnelling between modes gives 10% of it, or 0.06 W/(m K), which is left out of the shares of the heat above. Our own correction for the longest sound waves, which phono3py's mesh samples poorly, gives 5% of the conductivity. In grains of 100 nm, whose walls scatter every phonon, it is 0.55 W/(m K), or 89% as much. That includes 0.06 W/(m K) of tunnelling, which was calculated again with the walls' scattering added to the modes' widths. Of the heat in those grains, tunnelling aside, half is carried below 34 cm⁻¹ and nine tenths below 71, and the lowest three branches carry 83%. With tunnelling, the conductivity within such a grain is 0.66 W/(m K) along a, 0.66 along b and 0.31 along c. Tunnelling isn't calculated again for the mean values without four-phonon scattering and with one isotope of each element, but is held at 0.06 W/(m K).", "By the fitted force constants, the lowest optical mode at Γ is 67 cm⁻¹, moving the atoms mostly perpendicular to c, with 100% of its kinetic energy on Po; and the lowest mode of the waves that double the cell, at q = (0, 0, 3/2), is 23 cm⁻¹, moving the atoms mostly perpendicular to c, with 58% of its kinetic energy on Po and 42% on Ac. Under 40 cm⁻¹ the fit can be off by tens of cm⁻¹, and can hide a weak instability. A mode can be low because its atoms are heavy, so these shares needn't show which atom is held most loosely.", "At 600 K its phonons are strongly damped. Heat then also shifts their frequencies, which is left out, and can change the value by a third or more.", "A separate calculation of its harmonic spectrum, by frozen waves, found no imaginary mode at its own wavevectors.", "The remaining notes are on the crystal's structure and ground state.", "The crystal's relaxation moved far from the starting structure."]}, "run_times": {"this_property": ["Drawing of randomly displaced supercells: 1 s on 4 vCPUs (AMD EPYC).", "r²SCAN+rVV10 single point, 56 runs: from 29 s (20 atoms, 16 k-points) to 2.8 min (32 atoms, 18 k-points) on 16 vCPUs, summing to 62 min.", "r²SCAN+rVV10 single point, 56 runs: from 38 s (16 atoms, 2×2×2 k-mesh) to 3.7 min (24 atoms, 2×2×2 k-mesh) on 4 vCPUs, summing to 2.0 h.", "r²SCAN DFPT permittivity and Born charges with their ground state (4 atoms, 108 k-points, 864-point k-mesh for the field's response in a reduced basis, 2,048-point k-mesh for the sum of the electric susceptibility): 8.6 min on 4 vCPUs (Intel Xeon).", "phono3py and FourPhonon, phonon Boltzmann transport with three-phonon scattering and randomly sampled four-phonon processes, after a fit of force constants to given forces (4 atoms, 3,249 three-phonon q-points): 2.2 min on 16 vCPUs (AMD EPYC).", "Together these used 26 vCPU-hours."]}}